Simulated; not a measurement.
{"formula": "BaZn5Ga7", "space_group": "Imm2", "property": "electric field gradients and quadrupole couplings", "method": {"name": "r²SCAN", "program": "dft", "known_error": "In our tests on 74 crystals, 83 quadrupole couplings of various elements lay typically 10% from the measured ones, and within 25% four times in five, though small ones can be far off."}, "notes": ["The gradients are for atoms at rest. Vzz is the tensor's principal value of largest size. A coupling is the size of eQVzz/h, for the isotope's tabulated quadrupole moment Q (Stone, IAEA, INDC(NDS)-0833, 2021). A site's number counts its element's sites in the structure's order."], "caution": "Some of these results are doubtful; see the notes after them.", "values": {"sites": {"Ba": {"Vzz_1e21_V_per_m2": -1.2, "asymmetry": 0.47, "isotope": "137Ba", "quadrupole_coupling_size_MHz": 6.86, "highest_NQR_line_MHz": 3.56}, "Zn1": {"Vzz_1e21_V_per_m2": 3.79, "asymmetry": 0.19, "isotope": "67Zn", "quadrupole_coupling_size_MHz": 11.2, "highest_NQR_line_MHz": 3.33}, "Zn2": {"Vzz_1e21_V_per_m2": -1.69, "asymmetry": 0.85, "isotope": "67Zn", "quadrupole_coupling_size_MHz": 5.0, "highest_NQR_line_MHz": 1.35}, "Ga1": {"Vzz_1e21_V_per_m2": 3.12, "asymmetry": 0.71, "Vzz_axis": "along a", "isotope": "69Ga", "quadrupole_coupling_size_MHz": 12.9, "highest_NQR_line_MHz": 6.97}, "Ga2": {"Vzz_1e21_V_per_m2": -1.47, "asymmetry": 0.38, "Vzz_axis": "along b", "isotope": "69Ga", "quadrupole_coupling_size_MHz": 6.08, "highest_NQR_line_MHz": 3.11}, "Ga3": {"Vzz_1e21_V_per_m2": 3.54, "asymmetry": 0.53, "Vzz_axis": "along c", "isotope": "69Ga", "quadrupole_coupling_size_MHz": 14.6, "highest_NQR_line_MHz": 7.65}, "Ga4": {"Vzz_1e21_V_per_m2": -2.8, "asymmetry": 0.57, "Vzz_axis": "along a", "isotope": "69Ga", "quadrupole_coupling_size_MHz": 11.6, "highest_NQR_line_MHz": 6.1}, "Ga5": {"Vzz_1e21_V_per_m2": -3.77, "asymmetry": 0.66, "Vzz_axis": "along b (towards a neighbouring Ga)", "isotope": "69Ga", "quadrupole_coupling_size_MHz": 15.6, "highest_NQR_line_MHz": 8.33}}}, "structure": {"cell": {"a": 5.245, "b": 9.316, "c": 9.708}, "sites": [["Ba", "2a", 0, 0, 0], ["Zn", "2b", 0, 0.5, 0.2537], ["Zn", "8e", 0.2486, 0.2547, 0.2519], ["Ga", "2a", 0, 0, 0.3527], ["Ga", "2a", 0, 0, 0.6504], ["Ga", "2b", 0, 0.5, 0.7295], ["Ga", "4d", 0, 0.2612, 0.5008], ["Ga", "4d", 0, 0.3568, 0.9964]], "relaxed_in": "r²SCAN", "starting_structure": "a calculated one from the Alexandria database"}, "ground_state": {"method": "r²SCAN", "program": "dft", "energy_above_hull_meV_per_atom": 129, "magnetic_order": "none"}, "notes_on_the_results": {"notes": ["At Ga1, a coarser mesh of k-points changes the gradient by 10%.", "At Ga2, a coarser mesh of k-points changes the gradient by 16%.", "At Ga3, a coarser mesh of k-points changes the gradient by 9%.", "At Ga4, a coarser mesh of k-points changes the gradient by 9%.", "By Löwdin's projections, Ga1's p orbital along the axis of Vzz holds 0.62 electrons, and the two across it 0.77 each on average; Ga3's p orbital along the axis of Vzz holds 0.63 electrons, and the two across it 0.83 each on average; Ga5's p orbital along the axis of Vzz holds 0.76 electrons, and the two across it 0.74 each on average. These counts move charge from anions to cations, so they compare only between sites with like neighbours, and to about 0.03 electron. In our tests such counts followed large changes of a gradient, but not always those of about 10%.", "At Ba, Zn1 and Zn2, a coarser mesh of k-points may change the gradient by up to a quarter, or by 0.04 × 10²¹ V/m² where it is small.", "Where the asymmetry is near 1, Vzz's sign and axis say little."]}, "run_times": {"this_property": ["r²SCAN single point with electric field gradients, 2 runs (13 atoms): 21 s (360 k-points) and 36 s (768 k-points) on 16 vCPUs (AMD EPYC).", "r²SCAN single point (13 atoms, 360 k-points): 26 s on 16 vCPUs (AMD EPYC).", "Together these used 22 vCPU-minutes."]}}